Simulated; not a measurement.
{"formula": "Cs2NaPCl6", "space_group": "Fm-3m", "property": "spin–orbit splittings at the band edges", "method": {"name": "r²SCAN with spin–orbit coupling", "program": "dft", "known_error": "In our tests on 11 semiconductors with no atom heavier than tellurium, r²SCAN's split-off energies were typically 5% under the measured ones (in Carrier and Wei, arXiv:cond-mat/0403409), while its gaps are usually too narrow, and its spin splittings have had only one test against measurement (Sakano et al., arXiv:1205.3005)."}, "notes": ["The bands, and so the gap, were made self-consistent with spin–orbit coupling, with no atom moved.", "The crystal has an inversion, which with time reversal keeps every level twofold, so no band's spins are split.", "The remaining notes are on the crystal's structure and ground state.", "The gap of a halide in r²SCAN+rVV10 is typically 25 to 35% too narrow, by our tests."], "structure": {"cell": {"a": 10.309}, "sites": [["Cs", "8c", 0.25, 0.25, 0.25], ["Na", "4a", 0, 0, 0], ["P", "4b", 0.5, 0.5, 0.5], ["Cl", "24e", 0.2651, 0, 0]], "relaxed_in": "r²SCAN+rVV10", "starting_structure": "a calculated one from the Alexandria database"}, "values": {"r²SCAN_gap_without_the_coupling_eV": 2.86, "r²SCAN_gap_with_the_coupling_eV": 2.86, "valence_top_at": "W", "conduction_bottom_at": "L", "valence_spin_splitting_meV": 0, "valence_spin_splitting_coefficient_α_eV_Å": 0, "conduction_spin_splitting_meV": 0, "conduction_spin_splitting_coefficient_α_eV_Å": 0}, "ground_state": {"method": "r²SCAN+rVV10", "program": "dft", "energy_above_hull_meV_per_atom": 33, "magnetic_order": "none"}, "notes_on_the_results": {"notes": ["Without the coupling, neither edge is a threefold level that lies clear of the other bands, so no split-off energy is given."]}, "run_times": {"this_property": ["r²SCAN single point, 2 runs (10 atoms): 8 s (5×5×5 k-mesh) and 11 s (4×4×4 k-mesh) on 4 vCPUs (Intel Xeon).", "r²SCAN single point with band energies, 2 runs (10 atoms, 4×4×4 k-mesh): 11 s (bands at 13 k-points) and 13 s (bands at 22 k-points) on 4 vCPUs (Intel Xeon).", "r²SCAN+SOC single point with band energies (10 atoms, 4×4×4 k-mesh, with a search for the band edges over many further k-points): 10 s on 16 vCPUs (Intel Xeon).", "Together these used 5.5 vCPU-minutes."]}}